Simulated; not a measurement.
{"formula": "C4H12ClP", "space_group": "P6_3mc", "property": "relaxed structure and formation energy", "method": {"name": "r²SCAN+rVV10", "program": "dft", "known_error": "On molecular and organic crystals with hydrogen in our tests, none with a Hubbard U, it put 14 formation energies 0.1 eV per atom below their measured enthalpies, and made volumes 5% too small, on average. Its competing phases and elements may have used any of our builds. Put on one zero, their energies agreed within 0.13 meV per atom in nine of ten, but about one magnetic run in fifty ended in another state."}, "notes": ["A learned potential took the relaxation's first steps, and DFT finished it. No distortion of lower symmetry was looked for, except any that an order of spins or orbitals brings, so the crystal may be unstable against one.", "The hull is built from a list of measured and predicted phases of these elements, in the same method. Most of those were relaxed by a learned potential and then loosely by DFT, which in a few left the potential's cell as it was.", "The formation energy leaves out zero-point energy, which matters with so much hydrogen.", "The cohesive energy is relative to free atoms, and not to free molecules.", "The groups are judged by their atoms' distances, and leave out bonds to metals.", "A label such as C1 counts that element's sites, in the structure's order.", "The formation energy is relative to graphite, H₂ molecules, black P (measured enthalpies usually start from red P or else from white P, which lies higher) and Cl₂ molecules.", "Our list of phases has no other structure of this formula, so none was compared.", "In a crystal of molecules, the gap in r²SCAN+rVV10 was typically 35 to 45% narrower than by G₀W₀ in our tests."], "structure": {"cell": {"a": 6.825, "c": 9.182}, "sites": [["C", "2b", "1/3", "2/3", 0], ["C", "6c", 0.1905, 0.8095, 0.257], ["H", "6c", 0.191, 0.809, 0.376], ["H", "6c", 0.4204, 0.5796, 0.9606], ["H", "12d", 0.0177, 0.3, 0.2152], ["P", "2b", "1/3", "2/3", 0.1948], ["Cl", "2b", "1/3", "2/3", 0.6054]], "relaxed_in": "r²SCAN+rVV10", "before_relaxation": {"source": "a guess, made by putting other elements into another crystal's structure, and relaxing or resizing it with learned potentials", "space_group": "P6_3mc", "cell": {"a": 6.927, "c": 9.908}, "sites": [["C", "2b", "1/3", "2/3", 0], ["C", "6c", 0.1932, 0.8068, 0.2399], ["H", "6c", 0.1952, 0.8048, 0.3502], ["H", "6c", 0.4193, 0.5807, 0.9644], ["H", "12d", 0.0222, 0.3049, 0.2023], ["P", "2b", "1/3", "2/3", 0.1804], ["Cl", "2b", "1/3", "2/3", 0.5804]]}}, "values": {"formation_energy_eV_per_atom": -0.318, "energy_above_hull_meV_per_atom": 0, "cohesive_energy_eV_per_atom": 3.86, "band_gap_eV": 5.32, "gap_is_direct": false, "least_direct_gap_eV": 5.36, "density_g_per_cm3": 1.13, "volume_Å3_per_atom": 10.29, "magnetic_order": "none", "covalent_groups_of_non_metals_per_formula_unit": {"C4H12P": 1}, "dimensions_of_bonding": 0, "is_polar": true, "nearest_neighbours_Å": {"C–H": 1.09, "C–P": 1.78, "H–Cl": 2.7}, "neighbours": {"C1 and C2": "3 H at 1.09 Å and 1 P at 1.78 to 1.79 Å", "H1, H2 and H3": "1 C at 1.09 Å", "P": "4 C (3 at 1.78 and 1 at 1.79 Å)", "Cl": "9 H (3 at 2.70 and 6 at 2.71 Å)"}, "lowest_mixture_of_other_formulas": [{"formula": "CH4", "space_group": "I-43m", "share_of_atoms": 0.833, "formation_energy_eV_per_atom": -0.258, "structure_is_from": "the Materials Project"}, {"formula": "PCl3", "space_group": "P2_12_12_1", "share_of_atoms": 0.074, "formation_energy_eV_per_atom": -0.875, "structure_is_by_analogy": true}, {"formula": "C", "share_of_atoms": 0.056}, {"formula": "P", "share_of_atoms": 0.037}], "energy_above_that_mixture_meV_per_atom": -38}, "notes_on_the_results": {"notes": ["The strongest bonds, judged by their lengths, form separate C₄H₁₂P groups and single Cl atoms, and the shortest contact between those is H–H at 2.17 Å. That joins two of one kind of part, and not parts of different kinds. Between atoms other than H it is C–Cl at 3.62 Å.", "The relaxed crystal is itself among the listed phases, one built by analogy with a form of C₄H₁₂PBr.", "No moments survive from a start with parallel spins.", "The band gap is indirect, from K to Γ. The least direct gap lies at Γ."]}, "run_times": {"relaxation_and_ground_state": ["The learned potential PET-MAD, first guess at the structure, which DFT may not use (36 atoms): 10 s on 4 vCPUs (AMD EPYC).", "r²SCAN+rVV10 single point (36 atoms, 48 k-points, spin-polarised): 18 s on 16 vCPUs (Intel Xeon).", "r²SCAN+rVV10 relaxation, 2 runs (36 atoms): 8 s (144 k-points, 2 steps) and 14 s (48 k-points, 9 steps) on 16 vCPUs (Intel Xeon).", "r²SCAN+rVV10 single point with band energies, 2 runs (36 atoms, 48 k-points): 10 s (bands at 6 k-points) and 12 s (bands at 34 k-points) on 16 vCPUs (Intel Xeon).", "Together these used 17 vCPU-minutes."]}}